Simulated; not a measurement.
{"formula": "Zn3P2", "space_group": "P4_2/nmc", "property": "relaxed structure and ground state", "method": {"name": "HSEsol", "program": "dft", "in_general": "The crystal is relaxed with density functional theory in a plane-wave PAW code, using HSEsol, a hybrid of PBEsol with a quarter of exact exchange at short range, with spin. DFT starts from a learned potential's guess (PET-MAD or PET-OMat) where that lies near the starting structure, and from the starting structure too where the guess goes far. A few collinear magnetic orders are tried wherever a moment survives, and the relaxation keeps the starting symmetry unless such an order lowers it. All this is at 0 K, for perfectly ordered crystals, without zero-point energy, spin–orbit coupling, a Hubbard U or long-range dispersion forces. Here r²SCAN relaxes each crystal first and searches its magnetic orders. HSEsol then relaxes it again on a coarser k-mesh, and its energy is corrected to the usual mesh by the change that r²SCAN shows between the two. In HSE06, where we tested it, that leaves an error of about 2 meV per atom in an insulator, and up to 20 in a metal. Where both functionals give a crystal no moments and a gap of over 0.15 eV, and r²SCAN shows that the coarser mesh displaces its structure, that is corrected in the same way.", "caveats": ["HSEsol keeps HSE06's screening length, which HSE06's authors chose partly by its agreement with 13 solids' measured band gaps, and this crystal may have been among them."]}, "structure": {"origin_choice": 2, "cell": {"a": 8.005, "c": 11.275}, "sites": [["Zn", "8g", 0.25, 0.0309, 0.1335], ["Zn", "8g", 0.25, 0.5029, 0.3951], ["Zn", "8g", 0.25, 0.5314, 0.8577], ["P", "4c", 0.75, 0.25, 0.0023], ["P", "4d", 0.25, 0.25, 0.4946], ["P", "8f", 0.0039, 0.9961, 0.25]], "relaxed_in": "HSEsol", "starting_structure": "a measured one from the Crystallography Open Database", "before_relaxation": {"space_group": "P4_2/nmc", "origin_choice": 2, "cell": {"a": 8.078, "c": 11.397}, "sites": [["Zn", "8g", 0.25, 0.0325, 0.1334], ["Zn", "8g", 0.25, 0.5033, 0.3962], ["Zn", "8g", 0.25, 0.5324, 0.8568], ["P", "4c", 0.75, 0.25, 0.0029], ["P", "4d", 0.25, 0.25, 0.4943], ["P", "8f", 0.0043, 0.9957, 0.25]]}}, "values": {"volume_Å3_per_atom": 18.06, "density_g_per_cm3": 4.75, "formation_energy_eV_per_atom": -0.257, "band_gap_eV": 1.09, "least_direct_gap_eV": 1.09, "magnetic_order": "none"}, "measured": ["Measured at an unlisted temperature: a = 8.078 Å and c = 11.397 Å (Zhurnal Strukturnoi Khimii 45, 889, 2004; COD 1539991). The relaxed volume is 2.9% smaller. In the measured cell, the relaxed fractional coordinates put every atom within 0.02 Å of its measured place."], "notes_on_the_results": {"notes": ["Relaxed Zn₃P₂: space group P4_2/nmc, 40 atoms in the primitive cell, 18.06 Å³ per atom, 4.75 g/cm³", "Neighbours: Zn1 has 4 P (1 at 2.35, 2 at 2.38 and 1 at 2.72 Å) and 3 Zn (1 at 2.96 and 2 at 3.01 Å) [ZnP₄ tetrahedron, uneven bonds, angles 102 to 117°]. Zn2 has 4 P (1 at 2.31, 1 at 2.32 and 2 at 2.56 Å) and 5 Zn (1 at 2.96, 2 at 3.01 and 2 at 3.06 Å) [ZnP₄ tetrahedron, uneven bonds, angles 101 to 120°]. Zn3 has 4 P (1 at 2.36, 2 at 2.38 and 1 at 2.73 Å) and 3 Zn (2 at 3.06 and 1 at 3.15 Å) [ZnP₄ tetrahedron, uneven bonds, angles 101 to 117°]. P1 has 6 Zn (2 at 2.32, 2 at 2.36 and 2 at 2.72 Å). P2 has 6 Zn (2 at 2.31, 2 at 2.35 and 2 at 2.73 Å). P3 has 6 Zn (4 at 2.38 and 2 at 2.56 Å).", "Formation energy: −0.257 eV per atom, from hcp Zn (space group P6_3/mmc) and black P (space group Cmce; measured enthalpies start from red P or else from white P, which lies higher).", "Magnetism: no moments.", "r²SCAN had relaxed the crystal to 18.27 Å³ per atom.", "Band gap (HSEsol): 1.09 eV, direct, at Γ. On this structure r²SCAN's gap is 0.66 eV, and direct."]}, "run_times": {"this_calculation": ["The learned potential PET-MAD, first guess at the structure, which DFT may not use (40 atoms): 10 s on 4 vCPUs (AMD EPYC).", "r²SCAN single point, 2 runs (40 atoms, 18 k-points): 20 s and 97 s (spin-polarised) on 4 vCPUs.", "r²SCAN single point (40 atoms, 64 k-points): 4 s on one H100 GPU.", "r²SCAN single point (40 atoms, 64 k-points): 18 s on 16 vCPUs (AMD EPYC).", "r²SCAN relaxation (40 atoms, 36 k-points, 5 steps): 44 s on 16 vCPUs (AMD EPYC).", "HSEsol relaxation (40 atoms, 18 k-points, 6 steps): 10 min on 32 vCPUs (Intel Xeon).", "r²SCAN single point with band energies, 2 runs (40 atoms, 36 k-points): 14 s (bands at 4 k-points) and 34 s (bands at 42 k-points) on 16 vCPUs (AMD EPYC).", "HSEsol single point with band energies (40 atoms, 3×3×3 k-mesh, bands at 1 k-point): 1.7 min on 32 vCPUs (AMD EPYC).", "Together these used 7.0 vCPU-hours and 4 s of an H100."]}}